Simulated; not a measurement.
{"formula": "CrRh2Pd", "space_group": "P4/mmm", "property": "altermagnetism and spin splitting", "method": {"name": "r²SCAN", "program": "dft", "known_error": "Its classing of a given order agreed with a second analysis for all 137 antiferromagnets in our tests, so it is as sure as the calculated order and structure."}, "notes": ["In the calculated order, spins are opposed in all of the Cr–Cr pairs at 2.70 Å and in none at 3.81 Å. The real crystal's pattern can be another.", "The remaining notes are on the crystal's structure and ground state.", "r²SCAN puts the magnetic metals Cr, Fe and Co too low in energy beside many of their compounds, so one that has been made can seem unstable, most of all where that element is among its competing phases.", "r²SCAN can give a metal moments that are too large, or that the real one lacks, and can choose the wrong order."], "values": {"is_altermagnet": false, "largest_spin_moment_within_a_sphere_μB": 2.53}, "structure": {"cell": {"a": 2.695, "c": 7.618}, "sites": [["Cr", "1a", 0, 0, 0], ["Rh", "2h", 0.5, 0.5, 0.2344], ["Pd", "1b", 0, 0, 0.5]], "relaxed_in": "r²SCAN", "starting_structure": "a calculated one from the Alexandria database"}, "ground_state": {"method": "r²SCAN", "program": "dft", "energy_above_hull_meV_per_atom": 64, "magnetic_order": "antiferromagnetic"}, "notes_on_the_results": {"notes": ["It isn't an altermagnet, since a translation takes one spin's atoms to the other's, which makes the two spins' bands the same at every k-point. None of the orders that were searched is one."]}}